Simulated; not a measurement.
{"formula": "C18H16FNO2", "space_group": "P2_1", "property": "electric field gradients and quadrupole couplings", "method": {"name": "r²SCAN+rVV10", "program": "dft", "known_error": "In our tests on 74 crystals, 83 quadrupole couplings of various elements lay typically 10% from the measured ones, and within 25% four times in five, though small ones can be far off."}, "notes": ["The gradients are for atoms at rest. Vzz is the tensor's principal value of largest size. A coupling is the size of eQVzz/h, for the isotope's tabulated quadrupole moment Q (Stone, IAEA, INDC(NDS)-0833, 2021). A site's number counts its element's sites in the structure's order.", "Our tests had no ²H, and no ¹⁴N in a molecule. Where water or a CH₃, NH₃ or NH₄ group turns, a measured coupling is an average, and can be far smaller.", "The remaining notes are on the crystal's structure and ground state.", "In a crystal of molecules, the gap in r²SCAN+rVV10 was typically 35 to 45% narrower than by G₀W₀ in our tests."], "caution": "Some of these results are doubtful; see the notes after them.", "values": {"sites": {"C1": {"Vzz_1e21_V_per_m2": 3.37, "asymmetry": 0.13}, "C2": {"Vzz_1e21_V_per_m2": 2.91, "asymmetry": 0.25}, "C3": {"Vzz_1e21_V_per_m2": 2.99, "asymmetry": 0.1}, "C4": {"Vzz_1e21_V_per_m2": 2.84, "asymmetry": 0.09}, "C5": {"Vzz_1e21_V_per_m2": 2.54, "asymmetry": 0.4}, "C6": {"Vzz_1e21_V_per_m2": 3.18, "asymmetry": 0.17}, "C7": {"Vzz_1e21_V_per_m2": -4.29, "asymmetry": 0.93}, "C8": {"Vzz_1e21_V_per_m2": 2.36, "asymmetry": 0.23}, "C9": {"Vzz_1e21_V_per_m2": 2.95, "asymmetry": 0.25}, "C10": {"Vzz_1e21_V_per_m2": 2.92, "asymmetry": 0.27}, "C11": {"Vzz_1e21_V_per_m2": 3.29, "asymmetry": 0.34}, "C12": {"Vzz_1e21_V_per_m2": 1.98, "asymmetry": 0.53}, "C13": {"Vzz_1e21_V_per_m2": 3.72, "asymmetry": 0.31}, "C14": {"Vzz_1e21_V_per_m2": 3.03, "asymmetry": 0.13}, "C15": {"Vzz_1e21_V_per_m2": 3.04, "asymmetry": 0.19}, "C16": {"Vzz_1e21_V_per_m2": 2.91, "asymmetry": 0.19}, "C17": {"Vzz_1e21_V_per_m2": 2.81, "asymmetry": 0.18}, "C18": {"Vzz_1e21_V_per_m2": 2.8, "asymmetry": 0.07}, "H1": {"Vzz_1e21_V_per_m2": 2.84, "asymmetry": 0.04, "isotope": "2H", "quadrupole_coupling_size_MHz": 0.196, "highest_NQR_line_MHz": 0.149}, "H2": {"Vzz_1e21_V_per_m2": 2.85, "asymmetry": 0.06, "isotope": "2H", "quadrupole_coupling_size_MHz": 0.197, "highest_NQR_line_MHz": 0.151}, "H3": {"Vzz_1e21_V_per_m2": 2.88, "asymmetry": 0.07, "isotope": "2H", "quadrupole_coupling_size_MHz": 0.199, "highest_NQR_line_MHz": 0.153}, "H4": {"Vzz_1e21_V_per_m2": 2.72, "asymmetry": 0.07, "isotope": "2H", "quadrupole_coupling_size_MHz": 0.188, "highest_NQR_line_MHz": 0.144}, "H5": {"Vzz_1e21_V_per_m2": 2.83, "asymmetry": 0.07, "isotope": "2H", "quadrupole_coupling_size_MHz": 0.196, "highest_NQR_line_MHz": 0.15}, "H6": {"Vzz_1e21_V_per_m2": 2.82, "asymmetry": 0.06, "isotope": "2H", "quadrupole_coupling_size_MHz": 0.195, "highest_NQR_line_MHz": 0.149}, "H7": {"Vzz_1e21_V_per_m2": 2.89, "asymmetry": 0.04, "isotope": "2H", "quadrupole_coupling_size_MHz": 0.2, "highest_NQR_line_MHz": 0.152}, "H8": {"Vzz_1e21_V_per_m2": 2.67, "asymmetry": 0.07, "isotope": "2H", "quadrupole_coupling_size_MHz": 0.184, "highest_NQR_line_MHz": 0.141}, "H9": {"Vzz_1e21_V_per_m2": 2.85, "asymmetry": 0.06, "isotope": "2H", "quadrupole_coupling_size_MHz": 0.197, "highest_NQR_line_MHz": 0.15}, "H10": {"Vzz_1e21_V_per_m2": 2.03, "asymmetry": 0.04, "isotope": "2H", "quadrupole_coupling_size_MHz": 0.141, "highest_NQR_line_MHz": 0.107}, "H11": {"Vzz_1e21_V_per_m2": 2.5, "asymmetry": 0.04, "isotope": "2H", "quadrupole_coupling_size_MHz": 0.173, "highest_NQR_line_MHz": 0.131}, "H12": {"Vzz_1e21_V_per_m2": 2.87, "asymmetry": 0.06, "isotope": "2H", "quadrupole_coupling_size_MHz": 0.198, "highest_NQR_line_MHz": 0.151}, "H13": {"Vzz_1e21_V_per_m2": 2.87, "asymmetry": 0.06, "isotope": "2H", "quadrupole_coupling_size_MHz": 0.198, "highest_NQR_line_MHz": 0.152}, "H14": {"Vzz_1e21_V_per_m2": 2.15, "asymmetry": 0.03, "isotope": "2H", "quadrupole_coupling_size_MHz": 0.149, "highest_NQR_line_MHz": 0.113}, "H15": {"Vzz_1e21_V_per_m2": 2.75, "asymmetry": 0.07, "isotope": "2H", "quadrupole_coupling_size_MHz": 0.19, "highest_NQR_line_MHz": 0.146}, "H16": {"Vzz_1e21_V_per_m2": 2.9, "asymmetry": 0.07, "isotope": "2H", "quadrupole_coupling_size_MHz": 0.2, "highest_NQR_line_MHz": 0.154}, "O1": {"Vzz_1e21_V_per_m2": -13.1, "asymmetry": 0.5, "isotope": "17O", "quadrupole_coupling_size_MHz": 8.11, "highest_NQR_line_MHz": 2.33}, "O2": {"Vzz_1e21_V_per_m2": -12.2, "asymmetry": 0.68, "isotope": "17O", "quadrupole_coupling_size_MHz": 7.57, "highest_NQR_line_MHz": 2.11}, "N": {"Vzz_1e21_V_per_m2": 3.28, "asymmetry": 0.35, "Vzz_axis": "towards a neighbouring C", "isotope": "14N", "quadrupole_coupling_size_MHz": 1.62, "highest_NQR_line_MHz": 1.36}, "F": {"Vzz_1e21_V_per_m2": 27.2, "asymmetry": 0.17}}}, "structure": {"cell": {"a": 9.883, "b": 6.167, "c": 12.207, "beta": 105.52}, "sites": [["C", "2a", 0.0223, 0, 0.2126], ["C", "2a", 0.0286, 0.4165, 0.1239], ["C", "2a", 0.094, 0.7893, 0.9153], ["C", "2a", 0.0978, 0.5775, 0.8683], ["C", "2a", 0.1424, 0.1242, 0.2464], ["C", "2a", 0.1439, 0.3365, 0.2029], ["C", "2a", 0.1581, 0.145, 0.6075], ["C", "2a", 0.1662, 0.9602, 0.6728], ["C", "2a", 0.2122, 0.8638, 1], ["C", "2a", 0.2207, 0.45, 0.9066], ["C", "2a", 0.2553, 0.4618, 0.5266], ["C", "2a", 0.2749, 0.2639, 0.6003], ["C", "2a", 0.2722, 0.026, 0.3237], ["C", "2a", 0.2983, 0.8881, 0.7338], ["C", "2a", 0.3289, 0.7347, 0.0369], ["C", "2a", 0.3335, 0.5268, 0.9895], ["C", "2a", 0.4058, 0.1897, 0.6637], ["C", "2a", 0.4177, 0.0022, 0.7288], ["H", "2a", 0.0226, 0.838, 0.2473], ["H", "2a", 0.0309, 0.5782, 0.0894], ["H", "2a", 0.0712, 0.8743, 0.6746], ["H", "2a", 0.1669, 0.4406, 0.4518], ["H", "2a", 0.2085, 0.0238, 0.0362], ["H", "2a", 0.2236, 0.2903, 0.8697], ["H", "2a", 0.2374, 0.4351, 0.2312], ["H", "2a", 0.2318, 0.6044, 0.5712], ["H", "2a", 0.3075, 0.7421, 0.7847], ["H", "2a", 0.3546, 0.6512, 0.4345], ["H", "2a", 0.3951, 0.3847, 0.4346], ["H", "2a", 0.4183, 0.7923, 0.103], ["H", "2a", 0.427, 0.4278, 0.019], ["H", "2a", 0.4712, 0.5432, 0.5508], ["H", "2a", 0.5002, 0.2785, 0.6624], ["H", "2a", 0.4794, 0.4437, 0.2254], ["O", "2a", 0.2668, 0.8295, 0.3482], ["O", "2a", 0.3805, 0.1451, 0.3565], ["N", "2a", 0.3798, 0.5119, 0.4858], ["F", "2a", 0.0303, 0.2154, 0.5472]], "relaxed_in": "r²SCAN+rVV10", "starting_structure": "a measured one from the Crystallography Open Database"}, "ground_state": {"method": "r²SCAN+rVV10", "program": "dft", "energy_above_hull_meV_per_atom": 179, "magnetic_order": "none"}, "notes_on_the_results": {"notes": ["By Löwdin's projections, N's p orbital along the axis of Vzz holds 1.26 electrons, and the two across it 1.43 each on average. These counts move charge from anions to cations, so they compare only between sites with like neighbours, and to about 0.03 electron. In our tests an imbalance of under 0.2 electron followed the gradient poorly.", "Where the asymmetry is near 1, Vzz's sign and axis say little."]}, "run_times": {"this_property": ["r²SCAN+rVV10 single point with electric field gradients (76 atoms, 60 k-points): 34 s on 16 vCPUs (Intel Xeon).", "r²SCAN+rVV10 single point (76 atoms, 60 k-points): 54 s on 16 vCPUs (Intel Xeon).", "Together these used 23 vCPU-minutes."]}}